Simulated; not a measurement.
{"material": "amorphous SiO₂/largely crystalline HfO₂ with an oxide layer of P, at 3.6×10¹⁴ cations/cm²", "family": "thinner and thicker dipole layers between amorphous silica and largely crystalline hafnia", "design": {"dopant": "P", "codopant": null, "share": 50, "cations": 4}, "added_cations_1e14_per_cm2": {"P": 3.63}, "method": "Learned potentials made this structure. NEP89 quenched the two films, and PET-MAD relaxed them, and then, with every mass set to 25 u, melted the middle of the stack at 5000 K, held it at 3200 K for 4.5 ps, cooled it to 1400 K in 9 ps and then to 100 K, and relaxed it. r²SCAN at 500 eV (PAW, Γ point, dipole correction) then relaxed it for up to 12 steps, towards 0.12 eV/Å. Atoms tagged 0 stayed where the potentials put them, and those tagged 2 moved as one body. The undoped stacks' and crystalline oxides' values were calculated beforehand in the DFT code, with the same PAW files. A threshold shift is the vacuum step of a blank, which is the same stack with a layer of HfO₂, less this stack's. In trials with P alone, at eight cations a cell, no chain of bonds joined the silica to the hafnia in 3 of 16 cells. The shift of such a cell is that of two separate faces with the oxide between them, and not of a bonded gate stack. The blank's layer has as many cations as this one. What HSE06 adds to the blank is taken from a blank with eight. No cell was tested for whether bonds still join the silica to the hafnia.", "check_against_measurements": "At this dose the method failed its check. With La, Al and Y, mean shifts from the blank were 0.165 V off, where predicting no shift gives 0.166, though the three came out in the measured order. From the stack with no layer, which wasn't the check's zero, they were 0.05 V off. The measured values were interpolated or scaled from other doses, and the other elements and quantities are unchecked at this one. No measured shift was compared for P.", "limits": "There is no silicon channel, gate metal or fixed charge, and the layer was put at the interface by hand. The potentials have no explicit long-range electrostatics. PET-MAD's energies favour large dipoles more than r²SCAN's do, so it probably exaggerates differences between layers. The slab's free faces can set its gap. The melt's height is fixed by an assumed volume for each oxide, which the added thickness mostly repeats.", "note": "This is one small glass. Its step scatters from glass to glass by 0.6 to 1.2 V, depending on the layer, so only the mean of many is a prediction. A state's shares are as the DFT code divides it among the atoms, and another division would give other shares.", "zero_of_the_shifts": "The blank only adds HfO₂ to HfO₂, which should shift nothing, yet its vacuum step lies 0.21 ± 0.05 V from that of the stack with no layer, for an unknown cause. So the zero of these shifts is unsure by about that much, and those from the blank were mostly more negative than the measured ones.", "threshold_shift_of_all_cells_V": {"mean": -0.43, "standard_error": 0.091, "cells": 123, "mean_from_the_stack_with_no_layer": -0.207}, "r2SCAN": {"vacuum_step_hafnia_less_silica_eV": -1.092, "slab_gap_eV": 3.848, "highest_filled_state_shares": {"Si": 0.0, "O": 0.96, "Hf": 0.04, "P": 0.0}, "lowest_empty_state_shares": {"Si": 0.0, "O": 0.4, "Hf": 0.59, "P": 0.01}, "threshold_shift_V": -0.242, "largest_force_left_eV_per_angstrom": 0.083, "dopants": {"P": {"effective_coordination_number": 3.98, "oxygen_bond_angstrom": 1.534, "share_of_its_oxygens_on_Si": 0.19, "share_of_its_oxygens_on_Hf": 0.81}}, "Si_O_Si_bridges": 44, "oxygens_on_one_Si": 8, "O_O_bonds": 0}, "structure_from_the_learned_potentials": {"cell_angstrom": [10.5, 10.5, 29.0], "elements": "Si O O Si Si O O O O Si O O O Si O Si O Si O O O O Si O Si Si Si Si O O Si O O O Si Si Si Si O O O O Si O O O Si O O O O O O O O Si O O O O O O O O O Si O Si O Si O Si O O O Hf O O Hf O Hf Hf Hf O O Hf Hf O Hf O O O Hf O Hf O O O O O Hf Hf O O Hf O Hf O O O O O O Hf Hf O O Hf O O O O O Hf O Hf O O O Hf O Hf O O O Hf Hf O O Hf O O O O O P O O O O O O O P P O P O", "tags": "01111010111010101101110001110011001101001000010100111111110111100010000121221121212121122221121111212221221111211112212212112222221221121211212111111111111111", "positions_angstrom": [[6.169, 8.598, 8.694], [7.429, 8.0, 13.158], [9.512, 2.935, 10.137], [7.375, 9.536, 12.788], [8.825, 4.325, 14.131], [3.147, 6.063, 6.934], [0.508, 6.869, 11.076], [7.966, 6.501, 6.191], [4.795, 8.066, 9.576], [7.038, 6.458, 13.363], [0.842, 3.856, 11.783], [3.481, 0.656, 8.354], [7.598, 3.759, 15.063], [1.668, 5.991, 7.625], [6.15, 5.941, 12.089], [1.436, 3.488, 6.325], [1.713, 3.049, 14.208], [10.377, 0.002, 13.083], [7.749, 8.847, 8.885], [2.107, 5.598, 15.241], [4.929, 1.328, 10.371], [8.757, 10.294, 13.224], [9.06, 3.06, 6.671], [9.16, 4.525, 7.315], [2.323, 1.757, 8.542], [9.758, 3.946, 11.378], [4.671, 5.298, 11.868], [9.633, 6.764, 10.174], [2.502, 4.258, 5.312], [5.231, 5.897, 5.534], [8.388, 9.522, 10.182], [8.997, 3.471, 12.747], [0.892, 1.212, 9.063], [1.892, 6.64, 9.104], [3.354, 7.302, 9.916], [1.479, 2.625, 12.683], [6.396, 6.218, 6.678], [1.368, 7.971, 11.873], [6.425, 4.864, 7.616], [9.197, 1.808, 7.704], [8.492, 5.784, 13.529], [5.918, 7.503, 7.534], [6.14, 3.351, 7.038], [2.119, 2.193, 6.989], [5.834, 2.175, 8.108], [2.969, 2.864, 9.563], [3.899, 4.96, 5.962], [2.614, 8.36, 10.904], [10.445, 3.09, 5.731], [4.702, 3.563, 6.29], [1.929, 7.355, 13.251], [0.545, 9.307, 12.262], [9.149, 5.325, 10.759], [2.873, 2.085, 12.041], [3.843, 5.962, 10.66], [3.91, 2.511, 10.87], [4.793, 3.742, 11.441], [9.205, 0.353, 9.875], [7.493, 2.953, 6.156], [3.823, 5.512, 13.236], [7.18, 9.86, 11.224], [9.063, 8.176, 10.764], [0.37, 1.413, 12.503], [9.209, 6.753, 8.522], [0.376, 6.528, 6.704], [5.028, 0.92, 8.773], [3.275, 7.707, 17.547], [9.854, 1.72, 9.187], [5.696, 10.062, 8.273], [9.309, 6.097, 7.074], [1.32, 4.409, 7.685], [2.888, 6.452, 14.167], [7.329, 10.131, 21.87], [6.247, 6.114, 14.704], [2.076, 2.396, 23.636], [5.58, 3.767, 22.16], [5.46, 2.893, 16.467], [4.58, 5.791, 19.324], [3.831, 6.351, 23.263], [9.24, 1.092, 19.54], [2.079, 3.766, 22.163], [3.78, 1.799, 16.794], [9.078, 9.017, 22.163], [2.925, 3.619, 17.274], [5.582, 5.205, 23.686], [7.373, 2.426, 19.533], [3.625, 7.445, 19.567], [7.328, 7.605, 21.679], [0.331, 6.352, 23.263], [0.326, 7.604, 21.678], [9.079, 7.647, 23.636], [5.597, 8.05, 16.781], [6.174, 9.596, 17.974], [5.581, 10.456, 23.686], [1.286, 3.982, 15.95], [6.483, 10.477, 15.939], [9.032, 3.631, 19.942], [1.484, 1.556, 16.292], [2.076, 7.646, 23.638], [2.022, 3.604, 20.053], [2.078, 9.016, 22.164], [7.331, 6.352, 23.262], [3.824, 7.604, 21.68], [0.125, 3.382, 17.772], [0.329, 1.103, 23.261], [0.329, 10.13, 21.872], [0.392, 2.428, 19.528], [7.776, 5.898, 17.232], [4.041, 2.001, 18.829], [1.887, 6.34, 19.532], [0.325, 2.354, 21.676], [4.577, 5.766, 16.661], [0.496, 10.469, 14.606], [7.37, 1.97, 16.221], [9.197, 4.845, 18.113], [9.079, 10.455, 23.686], [3.823, 2.354, 21.677], [6.392, 4.95, 16.278], [0.331, 4.881, 21.873], [2.08, 10.454, 23.687], [5.72, 3.491, 19.991], [5.576, 2.397, 23.632], [0.356, 8.166, 18.753], [9.832, 9.854, 18.726], [2.082, 5.204, 23.688], [3.83, 1.103, 23.261], [9.076, 2.397, 23.632], [3.83, 4.88, 21.873], [5.577, 7.646, 23.634], [9.08, 3.768, 22.16], [1.466, 0.791, 19.183], [7.33, 1.103, 23.259], [3.828, 10.13, 21.873], [5.122, 9.132, 19.715], [2.389, 9.042, 20.091], [5.579, 9.018, 22.162], [3.773, 3.988, 19.167], [7.325, 2.356, 21.676], [4.093, 10.416, 17.677], [3.388, 0.202, 19.549], [9.08, 5.206, 23.686], [7.716, 3.379, 17.713], [7.33, 4.883, 21.87], [9.425, 1.575, 15.791], [6.815, 1.051, 18.154], [0.228, 0.765, 15.905], [8.04, 9.147, 18.539], [4.264, 0.719, 14.976], [10.443, 10.16, 16.919], [0.432, 5.953, 17.49], [6.547, 1.681, 14.299], [5.927, 9.949, 13.494], [3.799, 7.542, 15.064], [4.302, 7.266, 16.513], [5.713, 0.459, 14.637], [10.002, 4.41, 15.203], [0.545, 6.66, 18.872], [9.815, 6.087, 19.601]]}, "structure_after_r2SCAN": {"cell_angstrom": [10.5, 10.5, 29.0], "elements": "Si O O Si Si O O O O Si O O O Si O Si O Si O O O O Si O Si Si Si Si O O Si O O O Si Si Si Si O O O O Si O O O Si O O O O O O O O Si O O O O O O O O O Si O Si O Si O Si O O O Hf O O Hf O Hf Hf Hf O O Hf Hf O Hf O O O Hf O Hf O O O O O Hf Hf O O Hf O Hf O O O O O O Hf Hf O O Hf O O O O O Hf O Hf O O O Hf O Hf O O O Hf Hf O O Hf O O O O O P O O O O O O O P P O P O", "tags": "01111010111010101101110001110011001101001000010100111111110111100010000121221121212121122221121111212221221111211112212212112222221221121211212111111111111111", "positions_angstrom": [[6.169, 8.598, 8.694], [7.335, 8.001, 13.127], [9.488, 2.939, 10.124], [7.305, 9.536, 12.753], [8.736, 4.321, 14.134], [3.147, 6.063, 6.934], [0.474, 6.891, 11.026], [7.966, 6.501, 6.191], [4.79, 8.066, 9.577], [6.965, 6.46, 13.367], [0.796, 3.86, 11.774], [3.481, 0.656, 8.354], [7.502, 3.742, 15.046], [1.668, 5.991, 7.625], [6.101, 5.904, 12.098], [1.436, 3.488, 6.325], [1.623, 3.014, 14.192], [10.315, -0.002, 13.035], [7.749, 8.847, 8.885], [1.996, 5.563, 15.211], [4.906, 1.328, 10.371], [8.699, 10.276, 13.186], [9.06, 3.06, 6.671], [9.16, 4.525, 7.315], [2.323, 1.757, 8.542], [9.711, 3.949, 11.374], [4.617, 5.281, 11.88], [9.582, 6.769, 10.176], [2.502, 4.258, 5.312], [5.231, 5.897, 5.534], [8.369, 9.528, 10.185], [8.946, 3.484, 12.746], [0.892, 1.212, 9.063], [1.892, 6.64, 9.104], [3.347, 7.297, 9.92], [1.411, 2.608, 12.657], [6.396, 6.218, 6.678], [1.328, 7.976, 11.85], [6.425, 4.864, 7.616], [9.197, 1.808, 7.704], [8.418, 5.791, 13.553], [5.918, 7.503, 7.534], [6.14, 3.351, 7.038], [2.119, 2.193, 6.989], [5.834, 2.175, 8.108], [2.962, 2.871, 9.554], [3.899, 4.96, 5.962], [2.61, 8.344, 10.92], [10.445, 3.09, 5.731], [4.702, 3.563, 6.29], [1.824, 7.341, 13.24], [0.505, 9.32, 12.21], [9.1, 5.333, 10.768], [2.805, 2.058, 12.018], [3.832, 5.949, 10.648], [3.871, 2.495, 10.876], [4.733, 3.72, 11.478], [9.202, 0.349, 9.878], [7.493, 2.953, 6.156], [3.745, 5.517, 13.227], [7.129, 9.874, 11.188], [8.988, 8.162, 10.789], [0.288, 1.415, 12.454], [9.209, 6.753, 8.522], [0.376, 6.528, 6.704], [5.028, 0.92, 8.773], [3.15, 7.673, 17.535], [9.854, 1.72, 9.187], [5.696, 10.062, 8.273], [9.309, 6.097, 7.074], [1.32, 4.409, 7.685], [2.782, 6.434, 14.152], [7.165, 10.075, 21.852], [6.162, 6.127, 14.703], [1.911, 2.339, 23.618], [5.415, 3.711, 22.142], [5.349, 2.868, 16.439], [4.427, 5.737, 19.312], [3.667, 6.294, 23.245], [9.07, 1.086, 19.485], [1.915, 3.709, 22.145], [3.675, 1.764, 16.756], [8.914, 8.961, 22.145], [2.821, 3.592, 17.244], [5.418, 5.149, 23.669], [7.231, 2.392, 19.511], [3.479, 7.387, 19.552], [7.163, 7.549, 21.661], [0.167, 6.296, 23.245], [0.162, 7.548, 21.661], [8.915, 7.59, 23.618], [5.47, 8.035, 16.759], [6.076, 9.565, 17.954], [5.416, 10.399, 23.668], [1.185, 3.947, 15.934], [6.381, 10.454, 15.909], [8.884, 3.606, 19.926], [1.373, 1.536, 16.276], [1.912, 7.589, 23.62], [1.866, 3.551, 20.033], [1.914, 8.96, 22.146], [7.166, 6.296, 23.244], [3.66, 7.548, 21.662], [0.002, 3.36, 17.761], [0.165, 1.046, 23.243], [0.165, 10.074, 21.855], [0.229, 2.404, 19.512], [7.627, 5.866, 17.234], [3.856, 1.94, 18.804], [1.731, 6.31, 19.543], [0.161, 2.298, 21.659], [4.46, 5.746, 16.641], [0.433, 10.474, 14.556], [7.268, 1.942, 16.208], [9.064, 4.82, 18.09], [8.915, 10.399, 23.668], [3.658, 2.298, 21.659], [6.27, 4.925, 16.248], [0.166, 4.825, 21.856], [1.916, 10.398, 23.669], [5.556, 3.426, 19.966], [5.412, 2.341, 23.614], [0.192, 8.135, 18.784], [9.787, 9.874, 18.691], [1.918, 5.148, 23.67], [3.665, 1.047, 23.243], [8.912, 2.341, 23.614], [3.665, 4.824, 21.855], [5.412, 7.59, 23.617], [8.915, 3.712, 22.143], [1.243, 0.716, 19.136], [7.166, 1.047, 23.241], [3.664, 10.074, 21.855], [4.965, 9.108, 19.669], [2.231, 8.994, 20.07], [5.414, 8.962, 22.144], [3.624, 3.927, 19.157], [7.16, 2.3, 21.658], [3.941, 10.37, 17.615], [3.22, 0.122, 19.472], [8.916, 5.149, 23.668], [7.607, 3.335, 17.692], [7.166, 4.826, 21.853], [9.325, 1.534, 15.771], [6.624, 1.037, 18.141], [0.132, 0.729, 15.869], [7.958, 9.199, 18.468], [4.175, 0.7, 14.932], [10.368, 10.096, 16.856], [0.296, 5.948, 17.494], [6.459, 1.673, 14.28], [5.854, 9.958, 13.448], [3.676, 7.526, 15.056], [4.182, 7.244, 16.5], [5.626, 0.448, 14.603], [9.893, 4.396, 15.23], [0.388, 6.633, 18.884], [9.663, 6.046, 19.6]]}, "run_times": ["melt and quench of 2 cells with the learned potential PET-MAD, 64 runs (158 atoms): 2,179 to 6,415 s each on 4 vCPUs (AMD EPYC, Intel Xeon).", "r²SCAN relaxation, 128 runs (158 atoms): 103 to 735 s each on 16 vCPUs (AMD EPYC, Intel Xeon).", "HSE06 single point, 4 runs (158 atoms): 361 to 470 s each on 16 vCPUs (AMD EPYC)."]}